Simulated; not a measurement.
{"case": "In in place of Ge or Si at the interface of Ge on Si₀.₂₅Ge₀.₇₅(001)", "method": "The results below are calculated by density functional theory, and not measured. Each follows the name of its functional. The learned potential PET-MAD relaxed 184 starting structures. From its lowest and displacements of the best, r²SCAN in our DFT code (PAW, 500 eV, Gaussian smearing of 0.1 eV) relaxed 23 to 0.02 eV/Å on a shifted 3×3 k-mesh, and gave the listed sites' values on 7×7. The cell keeps the clean superlattice's size. HSE06, also in our DFT code, ran on the whole cell at r²SCAN's structures. Its value is its difference from r²SCAN on 2×2, added to r²SCAN's. Taking that on 2×2 with another shift instead moves the energies and shifts that are given by up to 0.01 eV. For 4 of HSE06's sites our DFT code warned that a state with a gap or unpaired electrons might lie lower, which wasn't pursued. Band edges are the bulk crystal's in the same functional, placed in the cell by the potential at its atoms. For the lower density, only each region's lowest site, and any undistorted rival of a distorted one, were relaxed again by r²SCAN in a wider cell, with spin where they had it and values on 4×4. The meshes leave a change of under about 0.03 eV between the densities unresolved. A site has spin only where a moment is given. Nothing has spin–orbit coupling.", "check_against_measurements": "Eight partition energies, of B, P and As between Si or Ge and SiGe and of Be and Zn at junctions on GaAs and InP, were compared with values worked out from measured concentrations, after scaling to the measured alloy where that differed. r²SCAN had the preferred side right in all eight and missed them by 0.05 eV (root mean square), and HSE06 by 0.07 eV, against 0.12 eV for guessing no preference. Arsenic was tested only against Ge, and the values on Si are means over two ordered alloys, of which that with 25% Ge gave P no preference. No measurement tested the segregation energies to the interface itself, the shifts, the offsets, any interstitial, any other dopant or host, or any other sort of junction.", "numerical_checks": "In 13 cases at such junctions, r²SCAN single points in VASP came within 0.02 eV of our DFT code's for one segregation energy each and any shift, and a finer k-mesh moved those by up to 0.02 eV. A longer search found no lower site for that energy. In eight more, with Li, Na, Cu, Br, Tl, Pb, Sc and Cd, r²SCAN in VASP came within 0.03 eV.", "limits": "This is one ordered interface at 0 K, with one dopant atom in each cell. It has no steps, dislocations, vacancies, clusters or second phases, which can dominate a real sample, and nothing tests whether so much of the dopant would dissolve.", "interface": "Calculated figures here are r²SCAN's, unless another method is named. The cell is a coherent (001) superlattice of 28 Å of Si₀.₂₅Ge₀.₇₅ and 29 Å of Ge, in the diamond structure, at r²SCAN's lattice constant of Si₀.₂₅Ge₀.₇₅ (a = 5.610 Å). The Ge is compressed by 1.2% in the plane. The Si₀.₂₅Ge₀.₇₅ is an ordered stand-in for the random alloy, in which every atom has one Si and three Ge neighbours. Its planes come in pairs, alternately of pure Ge and half Si, and it ends at both faces in one plane of pure Ge. The atoms and the period were relaxed in r²SCAN from the ideal lattice's sites. No intermixed or stepped interface was tried, and there are no dislocations.", "definitions": "The segregation energy is that of the cell with In on the lowest site found at the interface, less that with it on the lowest found in one side's interior, both in place of Ge or Si. It is negative where the dopant prefers the interface, which reaches from about 3.7 Å under the boundary to 2.9 Å over it. The boundary is the height at which Si₀.₂₅Ge₀.₇₅, below, meets Ge. The energies in sites count from that lowest site at the interface. Every cell is neutral and has one dopant, so in an interior too the dopants form a sheet. Its carriers can pass to the other side, 1 to 2 nm away, so that reference isn't a bulk crystal's at a set Fermi level. The shift is the rise that the dopant gives to the bands of Ge against those of Si₀.₂₅Ge₀.₇₅, from the electrostatic potential at each side's deep atoms, followed along its slope to the boundary. Only one of the cell's two interfaces is doped. An offset is the edge of Ge less that of Si₀.₂₅Ge₀.₇₅. In was also tried as an interstitial, with DFT only where the potential put that near the lowest. Sites that replace different atoms are compared at the chemical potentials that the crystals SiGe₃ and Ge set.", "warnings": ["The alloy is one ordered arrangement. In r²SCAN two such alloys on Si departed from a steady trend with Ge by about 0.1 eV in the conduction offset and 0.06 eV in donors' energies, so smaller values needn't have a random alloy's sign."], "dopant_density_in_1e14_per_cm2": 1.59, "segregation_energy_eV": {"from the interior of Si₀.₂₅Ge₀.₇₅": {"r2SCAN": -0.11, "HSE06": -0.11}, "from the interior of Ge": {"r2SCAN": 0.02, "HSE06": 0.02}}, "band_offset_shift_eV": {"r2SCAN": null, "HSE06": null}, "lowest_site_at_the_interface": {"relaxed_in": "r2SCAN", "place": "the second atomic layer of Ge", "sort": "in place of Ge", "height_over_the_boundary_A": 2.1, "neighbours": "4 Ge at 2.55 to 2.56 Å", "replaces_atom": 85}, "partition_energy_eV": {"inside Ge less inside Si₀.₂₅Ge₀.₇₅": {"r2SCAN": -0.13, "HSE06": -0.13}}, "band_offsets_eV": {"r2SCAN": {"clean": {"valence": 0.2, "conduction": 0.07}}, "HSE06": {"clean": {"valence": 0.21, "conduction": 0.06}}}, "at_a_lower_density_in_r2SCAN": {"dopant_density_in_1e14_per_cm2": 0.79, "segregation_energy_eV": {"from the interior of Si₀.₂₅Ge₀.₇₅": -0.1, "from the interior of Ge": 0.03}, "band_offset_shift_eV": null, "neighbours_at_the_interface": "4 Ge at 2.55 to 2.56 Å"}, "sites": [{"relaxed_in": "r2SCAN", "place": "the interior of Si₀.₂₅Ge₀.₇₅", "sort": "in place of Ge", "height_over_the_boundary_A": -16.1, "neighbours": "1 Si at 2.52 Å and 3 Ge at 2.55 to 2.56 Å", "replaces_atom": 33, "counts_as_the_interface": false, "energy_eV": {"r2SCAN": 0.13}}, {"relaxed_in": "r2SCAN", "place": "the interior of Si₀.₂₅Ge₀.₇₅", "sort": "in place of Si", "height_over_the_boundary_A": -14.7, "neighbours": "1 Si at 2.52 Å and 3 Ge at 2.55 to 2.56 Å", "replaces_atom": 37, "counts_as_the_interface": false, "energy_eV": {"r2SCAN": 0.11, "HSE06": 0.11}}, {"relaxed_in": "r2SCAN", "place": "the sixth atomic layer of Si₀.₂₅Ge₀.₇₅", "sort": "in place of Si", "height_over_the_boundary_A": -7.7, "neighbours": "1 Si at 2.52 Å and 3 Ge at 2.55 to 2.56 Å", "replaces_atom": 57, "counts_as_the_interface": false, "energy_eV": {"r2SCAN": 0.11}}, {"relaxed_in": "r2SCAN", "place": "the third atomic layer of Si₀.₂₅Ge₀.₇₅", "sort": "in place of Ge", "height_over_the_boundary_A": -3.5, "neighbours": "1 Si at 2.51 Å and 3 Ge at 2.55 Å", "replaces_atom": 71, "counts_as_the_interface": true, "energy_eV": {"r2SCAN": 0.14}, "band_offset_shift_eV": {"r2SCAN": null}}, {"relaxed_in": "r2SCAN", "place": "the second atomic layer of Si₀.₂₅Ge₀.₇₅", "sort": "in place of Ge", "height_over_the_boundary_A": -2.1, "neighbours": "1 Si at 2.51 Å and 3 Ge at 2.55 to 2.56 Å", "replaces_atom": 75, "counts_as_the_interface": true, "energy_eV": {"r2SCAN": 0.12}, "band_offset_shift_eV": {"r2SCAN": null}}, {"relaxed_in": "r2SCAN", "place": "the first atomic layer of Si₀.₂₅Ge₀.₇₅", "sort": "in place of Ge", "height_over_the_boundary_A": -0.7, "neighbours": "1 Si at 2.51 Å and 3 Ge at 2.55 to 2.56 Å", "replaces_atom": 77, "counts_as_the_interface": true, "energy_eV": {"r2SCAN": 0.09}, "band_offset_shift_eV": {"r2SCAN": null}}, {"relaxed_in": "r2SCAN", "place": "the first atomic layer of Ge", "sort": "in place of Ge", "height_over_the_boundary_A": 0.7, "neighbours": "4 Ge at 2.55 to 2.56 Å", "replaces_atom": 81, "counts_as_the_interface": true, "energy_eV": {"r2SCAN": 0.02, "HSE06": 0.02}, "band_offset_shift_eV": {"r2SCAN": null, "HSE06": null}}, {"relaxed_in": "r2SCAN", "place": "the second atomic layer of Ge", "sort": "in place of Ge", "height_over_the_boundary_A": 2.1, "neighbours": "4 Ge at 2.55 to 2.56 Å", "replaces_atom": 85, "counts_as_the_interface": true, "energy_eV": {"r2SCAN": 0.0, "HSE06": 0.0}, "band_offset_shift_eV": {"r2SCAN": null, "HSE06": null}}, {"relaxed_in": "r2SCAN", "place": "the interior of Ge", "sort": "in place of Ge", "height_over_the_boundary_A": 13.6, "neighbours": "4 Ge at 2.55 Å", "replaces_atom": 117, "counts_as_the_interface": false, "energy_eV": {"r2SCAN": -0.02, "HSE06": -0.02}}], "change_in_an_electrons_potential_energy": {"about": "In r²SCAN, with the dopant on that lowest site: the median over the other atoms in slices of 4 Å, against the deep atoms of Si₀.₂₅Ge₀.₇₅.", "height_over_the_boundary_A": [-26, -22, -18, -14, -11, -6, -2, 2, 6, 10, 14, 18, 22, 26], "eV": [-0.04, -0.03, -0.01, 0.0, 0.01, 0.04, 0.11, 0.1, 0.06, -0.01, -0.03, -0.04, -0.05, -0.04]}, "why_null": ["For r²SCAN's shift, HSE06's shift, the lower density's shift and a shift in sites: the doped cell has a partly filled band or bent bands, so that the shift depends on where it's read."], "structures": {"about": "Cartesian positions in Å, both relaxed in r²SCAN. The doped one has the lowest site at the interface, and began from PET-MAD's relaxed structure. Atoms count from 1.", "cell": [[7.9337, 0.0, 0.0], [0.0, 7.9337, 0.0], [0.0, 0.0, 56.6369]], "boundary_z": 28.04, "clean": ["Ge 3.970 2.015 0.713", "Ge 0.004 5.982 0.713", "Ge 3.971 5.920 0.713", "Ge 0.004 1.953 0.713", "Si 0.030 0.001 2.122", "Si 3.997 3.967 2.122", "Ge 3.938 0.001 2.108", "Ge -0.028 3.967 2.108", "Si 1.968 0.000 3.495", "Si 5.935 3.967 3.495", "Ge 5.970 0.001 3.479", "Ge 2.004 3.967 3.479", "Ge 1.986 1.965 4.889", "Ge 5.952 5.932 4.889", "Ge 1.985 5.969 4.889", "Ge 5.952 2.003 4.889", "Ge 3.969 2.007 6.322", "Ge 0.002 5.974 6.322", "Ge 3.969 5.927 6.322", "Ge 0.002 1.960 6.322", "Si 0.023 0.000 7.724", "Si 3.990 3.967 7.724", "Ge 3.944 0.000 7.723", "Ge -0.023 3.967 7.723", "Si 1.964 0.000 9.097", "Si 5.931 3.967 9.097", "Ge 5.973 0.000 9.094", "Ge 2.006 3.967 9.094", "Ge 1.984 1.962 10.497", "Ge 5.951 5.929 10.497", "Ge 1.984 5.972 10.497", "Ge 5.950 2.005 10.497", "Ge 3.967 2.005 11.931", "Ge 0.001 5.972 11.931", "Ge 3.967 5.928 11.930", "Ge 0.000 1.961 11.930", "Si 0.020 0.000 13.332", "Si 3.988 3.967 13.331", "Ge 3.945 0.000 13.333", "Ge -0.022 3.967 13.333", "Si 1.962 0.000 14.704", "Si 5.929 3.967 14.705", "Ge 5.972 -0.001 14.704", "Ge 2.006 3.966 14.704", "Ge 1.983 1.961 16.106", "Ge 5.949 5.928 16.106", "Ge 1.982 5.972 16.105", "Ge 5.949 2.005 16.106", "Ge 3.966 2.004 17.539", "Ge -0.001 5.971 17.539", "Ge 3.966 5.928 17.539", "Ge -0.001 1.961 17.539", "Si 0.019 0.000 18.939", "Si 3.986 3.966 18.939", "Ge 3.944 -0.001 18.942", "Ge -0.023 3.966 18.942", "Si 1.960 -0.001 20.312", "Si 5.927 3.966 20.312", "Ge 5.972 -0.001 20.313", "Ge 2.005 3.966 20.313", "Ge 1.981 1.960 21.714", "Ge 5.948 5.926 21.714", "Ge 1.981 5.973 21.714", "Ge 5.948 2.006 21.714", "Ge 3.964 2.002 23.147", "Ge -0.003 5.969 23.147", "Ge 3.964 5.931 23.147", "Ge -0.003 1.964 23.147", "Si 0.015 0.000 24.541", "Si 3.982 3.966 24.541", "Ge 3.946 -0.001 24.557", "Ge -0.021 3.966 24.557", "Si 1.952 -0.001 25.914", "Si 5.919 3.966 25.914", "Ge 5.978 -0.001 25.928", "Ge 2.011 3.966 25.929", "Ge 1.978 1.952 27.324", "Ge 5.945 5.919 27.324", "Ge 1.978 5.980 27.323", "Ge 5.945 2.013 27.323", "Ge 3.962 1.975 28.755", "Ge -0.005 5.942 28.755", "Ge 3.962 5.959 28.755", "Ge -0.005 1.992 28.755", "Ge -0.013 0.000 30.176", "Ge 3.954 3.967 30.176", "Ge 3.972 0.000 30.192", "Ge 0.005 3.967 30.192", "Ge 1.976 0.000 31.605", "Ge 5.943 3.967 31.606", "Ge 5.951 0.000 31.622", "Ge 1.984 3.967 31.621", "Ge 1.980 1.980 33.043", "Ge 5.947 5.946 33.044", "Ge 1.980 5.954 33.043", "Ge 5.947 1.987 33.043", "Ge 3.964 1.982 34.473", "Ge -0.003 5.949 34.473", "Ge 3.964 5.952 34.473", "Ge -0.003 1.985 34.473", "Ge -0.004 0.001 35.902", "Ge 3.963 3.967 35.901", "Ge 3.966 0.000 35.904", "Ge -0.001 3.967 35.904", "Ge 1.981 0.000 37.332", "Ge 5.948 3.967 37.331", "Ge 5.949 0.000 37.334", "Ge 1.982 3.967 37.334", "Ge 1.982 1.983 38.762", "Ge 5.948 5.950 38.762", "Ge 1.981 5.951 38.762", "Ge 5.948 1.984 38.762", "Ge 3.965 1.984 40.192", "Ge -0.002 5.950 40.192", "Ge 3.965 5.951 40.192", "Ge -0.002 1.984 40.192", "Ge -0.001 0.000 41.621", "Ge 3.966 3.967 41.622", "Ge 3.966 0.000 41.622", "Ge -0.001 3.967 41.622", "Ge 1.983 0.001 43.051", "Ge 5.950 3.967 43.052", "Ge 5.950 0.001 43.051", "Ge 1.983 3.968 43.051", "Ge 1.983 1.985 44.481", "Ge 5.950 5.951 44.481", "Ge 1.983 5.951 44.481", "Ge 5.950 1.984 44.481", "Ge 3.966 1.984 45.911", "Ge 0.000 5.951 45.911", "Ge 3.966 5.950 45.911", "Ge 0.000 1.983 45.911", "Ge 0.001 0.000 47.342", "Ge 3.968 3.967 47.342", "Ge 3.966 0.001 47.340", "Ge 0.000 3.967 47.340", "Ge 1.985 0.001 48.772", "Ge 5.952 3.968 48.772", "Ge 5.949 0.001 48.769", "Ge 1.983 3.968 48.769", "Ge 1.984 1.986 50.200", "Ge 5.951 5.953 50.200", "Ge 1.985 5.950 50.200", "Ge 5.951 1.983 50.200", "Ge 3.968 1.988 51.630", "Ge 0.001 5.955 51.630", "Ge 3.968 5.947 51.630", "Ge 0.001 1.980 51.630", "Ge 0.006 0.001 53.068", "Ge 3.972 3.967 53.068", "Ge 3.965 0.000 53.051", "Ge -0.002 3.968 53.052", "Ge 1.995 0.001 54.497", "Ge 5.961 3.967 54.498", "Ge 5.944 0.001 54.481", "Ge 1.976 3.968 54.481", "Ge 1.987 1.993 55.918", "Ge 5.954 5.960 55.918", "Ge 1.987 5.942 55.918", "Ge 5.954 1.975 55.918"], "doped": ["Ge 3.990 2.022 0.701", "Ge 0.023 5.989 0.700", "Ge 3.990 5.927 0.701", "Ge 0.023 1.961 0.700", "Si 0.050 0.008 2.107", "Si 4.017 3.975 2.107", "Ge 3.958 0.008 2.093", "Ge -0.009 3.975 2.093", "Si 1.987 0.007 3.477", "Si 5.954 3.974 3.477", "Ge 5.990 0.008 3.462", "Ge 2.023 3.974 3.462", "Ge 2.004 1.972 4.869", "Ge 5.971 5.939 4.869", "Ge 2.004 5.977 4.869", "Ge 5.971 2.010 4.869", "Ge 3.987 2.014 6.299", "Ge 0.021 5.981 6.299", "Ge 3.987 5.934 6.299", "Ge 0.021 1.968 6.299", "Si 0.041 0.008 7.698", "Si 4.008 3.975 7.699", "Ge 3.963 0.008 7.697", "Ge -0.004 3.975 7.697", "Si 1.982 0.008 9.068", "Si 5.950 3.974 9.069", "Ge 5.991 0.008 9.066", "Ge 2.024 3.974 9.066", "Ge 2.002 1.969 10.466", "Ge 5.969 5.937 10.466", "Ge 2.002 5.980 10.466", "Ge 5.969 2.012 10.466", "Ge 3.985 2.012 11.896", "Ge 0.018 5.980 11.897", "Ge 3.985 5.937 11.896", "Ge 0.018 1.969 11.897", "Si 0.038 0.008 13.296", "Si 4.005 3.975 13.293", "Ge 3.963 0.008 13.296", "Ge -0.004 3.975 13.296", "Si 1.981 0.008 14.667", "Si 5.946 3.975 14.664", "Ge 5.989 0.008 14.666", "Ge 2.024 3.975 14.663", "Ge 2.001 1.971 16.064", "Ge 5.965 5.935 16.064", "Ge 2.002 5.979 16.064", "Ge 5.965 2.015 16.064", "Ge 3.983 2.014 17.498", "Ge 0.017 5.977 17.491", "Ge 3.983 5.936 17.498", "Ge 0.016 1.973 17.492", "Si 0.036 0.008 18.882", "Si 4.003 3.975 18.898", "Ge 3.961 0.008 18.897", "Ge -0.006 3.975 18.897", "Si 1.971 0.008 20.256", "Si 5.946 3.975 20.267", "Ge 5.996 0.008 20.257", "Ge 2.020 3.975 20.269", "Ge 1.991 1.962 21.661", "Ge 5.971 5.941 21.661", "Ge 1.991 5.988 21.661", "Ge 5.971 2.009 21.661", "Ge 3.981 1.994 23.076", "Ge 0.014 5.979 23.103", "Ge 3.981 5.955 23.077", "Ge 0.014 1.969 23.103", "Si 0.031 0.007 24.505", "Si 4.000 3.974 24.430", "Ge 3.963 0.008 24.510", "Ge -0.002 3.974 24.512", "Si 1.972 0.007 25.876", "Si 5.901 3.973 25.820", "Ge 5.991 0.007 25.892", "Ge 2.065 3.974 25.837", "Ge 2.007 1.987 27.261", "Ge 5.947 5.898 27.258", "Ge 2.008 5.961 27.260", "Ge 5.947 2.049 27.259", "Ge 3.979 1.977 28.731", "Ge 0.009 5.886 28.639", "Ge 3.979 5.972 28.731", "Ge 0.009 2.062 28.640", "In 0.007 0.007 30.151", "Ge 3.974 3.974 30.153", "Ge 3.993 0.008 30.200", "Ge 0.024 3.975 30.134", "Ge 2.059 0.008 31.678", "Ge 5.969 3.975 31.583", "Ge 5.905 0.008 31.696", "Ge 1.996 3.975 31.599", "Ge 2.031 2.002 33.062", "Ge 5.939 5.940 33.063", "Ge 2.031 5.949 33.062", "Ge 5.939 2.010 33.063", "Ge 3.984 2.031 34.527", "Ge 0.018 5.954 34.466", "Ge 3.984 5.921 34.527", "Ge 0.018 1.998 34.466", "Ge 0.018 0.009 35.895", "Ge 3.985 3.976 35.979", "Ge 3.988 0.009 35.906", "Ge 0.021 3.976 35.907", "Ge 1.999 0.010 37.335", "Ge 5.988 3.977 37.364", "Ge 5.973 0.010 37.337", "Ge 1.985 3.977 37.367", "Ge 1.997 1.985 38.777", "Ge 5.977 5.967 38.777", "Ge 1.997 5.968 38.776", "Ge 5.978 1.987 38.776", "Ge 3.987 1.991 40.197", "Ge 0.020 5.968 40.211", "Ge 3.987 5.962 40.197", "Ge 0.020 1.986 40.211", "Ge 0.021 0.010 41.643", "Ge 3.987 3.977 41.624", "Ge 3.988 0.010 41.628", "Ge 0.021 3.977 41.629", "Ge 2.008 0.010 43.062", "Ge 5.970 3.977 43.055", "Ge 5.967 0.010 43.062", "Ge 2.005 3.977 43.056", "Ge 2.006 1.995 44.487", "Ge 5.970 5.959 44.487", "Ge 2.006 5.958 44.487", "Ge 5.970 1.995 44.487", "Ge 3.988 1.995 45.916", "Ge 0.021 5.960 45.913", "Ge 3.988 5.958 45.916", "Ge 0.021 1.993 45.913", "Ge 0.022 0.010 47.343", "Ge 3.989 3.976 47.347", "Ge 3.988 0.010 47.341", "Ge 0.021 3.977 47.341", "Ge 2.006 0.009 48.772", "Ge 5.974 3.976 48.773", "Ge 5.970 0.009 48.769", "Ge 2.003 3.976 48.770", "Ge 2.005 1.994 50.199", "Ge 5.972 5.961 50.199", "Ge 2.005 5.958 50.199", "Ge 5.972 1.991 50.199", "Ge 3.989 1.996 51.626", "Ge 0.022 5.963 51.627", "Ge 3.989 5.955 51.626", "Ge 0.022 1.987 51.627", "Ge 0.026 0.009 53.063", "Ge 3.993 3.976 53.062", "Ge 3.985 0.009 53.046", "Ge 0.018 3.976 53.046", "Ge 2.015 0.008 54.490", "Ge 5.982 3.975 54.490", "Ge 5.963 0.008 54.474", "Ge 1.997 3.975 54.473", "Ge 2.007 2.001 55.908", "Ge 5.973 5.967 55.908", "Ge 2.007 5.949 55.908", "Ge 5.973 1.983 55.908"]}, "run_times": ["r²SCAN relaxation in our DFT code, 24 runs (160 atoms): 164 to 635 s each on 16 vCPUs (AMD EPYC).", "search of the dopant's sites with the learned potential PET-MAD (160 atoms): 295 s on 16 vCPUs (Intel Xeon).", "r²SCAN single point in our DFT code, 12 runs (2 to 160 atoms): 6 to 156 s each on 16 vCPUs (AMD EPYC).", "r²SCAN single point in our DFT code, 19 runs (160 atoms): 193 to 650 s each on 32 vCPUs (AMD EPYC).", "HSE06 single point in our DFT code, 10 runs (160 atoms): 149 to 204 s each on 32 vCPUs (AMD EPYC).", "HSE06 single point in our DFT code, 2 runs (2 to 8 atoms): 11 to 18 s each on 16 vCPUs (AMD EPYC).", "r²SCAN relaxation in our DFT code, 4 runs (320 atoms): 189 to 409 s each on 32 vCPUs (AMD EPYC).", "r²SCAN single point in our DFT code, 4 runs (320 atoms): 336 to 746 s each on 60 vCPUs (AMD EPYC, Intel Xeon).", "r²SCAN band edges of a bulk crystal in our DFT code, 4 runs (2 to 8 atoms): 4 to 10 s each on 16 vCPUs (AMD EPYC).", "HSE06 band edges of a bulk crystal in our DFT code, 2 runs (2 to 8 atoms): 7 to 23 s each on 16 vCPUs (AMD EPYC)."]}